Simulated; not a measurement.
{"material": "amorphous Si₆₅B₂₁Mg₁₄ oxide", "family": "silicate glasses and oxynitrides", "design": {"base": "Si", "second": "B", "second_percent": 21, "third": "Mg", "third_percent": 14, "fourth": null, "fourth_percent": 0, "nitrogen": 0}, "nominal_atomic_percent": {"B": 7.62, "Mg": 5.08, "O": 63.7, "Si": 23.59}, "method": "One cell of this glass, which learned potentials quenched from the melt and DFT then relaxed. One cell's values scatter about the glass's. Springs kept the hot anions from pairing. So fast a quench leaves more disorder than a real glass has, and the composition may really crystallise or unmix. VASP then calculated the cells in r²SCAN+rVV10 at one k-point, without spin. A cell counts as relaxed if no force is over 0.15 eV/Å. A learned potential proposes how the ions follow a strain or a field, and directions in which it slides are pinned. That can leave one cell's modulus a fifth too high. The moduli are Voigt's averages, an upper bound. Neighbours are counted within 1.32 times the cation's usual distance to its three nearest anions, and their means are over the cations. The mean bond length averages each kind of bond's median. The formation energy is from the elements' crystals and molecules, whose runs had their own cutoff and k-meshes, with no correction. The electrons' responses are plain r²SCAN's. The spectrum is of independent electrons on a finer mesh, with the empty bands raised by HSE06's shift. Tauc's line is fitted where α is 30,000 to 200,000 per cm, and no gap is given where it ends well below the cells' lowest transitions. The index is at 633 nm, from ε∞ in a finite field, with that spectrum's dispersion.", "check_against_measurements": {"summary": "Against measurements on dense films and bulk glasses of oxides and oxynitrides, this method's mean error, and its root-mean-square error in a change, were: density 1% low and 5% (45 cases); Young's modulus 18% low and 21% (29 cases); index 1% high and 3% (34 cases); dielectric constant κ 3% low and 37% (76 cases); Tauc gap 13% low and 23% (31 cases, and 1 with no value). Over amorphous materials of all sorts, they were 1% high and 2% for 50 bond lengths, and 1% high and 13% for 53 coordination numbers. No formation energy or thermal conductivity was compared.", "properties": {"density": {"bar": "met", "least_change_taken_as_resolved": "12%"}, "Young's modulus": {"bar": "missed, with an error in a change of 21% (23% among films), against a bar of 11% and 64% for predicting no change", "least_change_taken_as_resolved": "26%"}, "refractive index": {"bar": "missed, with an error in a change of 4.1% among films, against a bar of 3.5% and 19% for predicting no change", "least_change_taken_as_resolved": "7%"}, "dielectric constant κ": {"bar": "missed, with an error in a change of 37% (45% among films), against a bar of 15% and 90% for predicting no change", "least_change_taken_as_resolved": "57%"}, "Tauc gap": {"bar": "missed, with an error in a change of 23%, against a bar of 9% and 39% for predicting no change", "least_change_taken_as_resolved": "26%"}, "mean bond length": {"bar": "missed, with an error in a change of 2.7% among films, against a bar of 2% and 22% for predicting no change", "least_change_taken_as_resolved": "4%"}, "mean coordination number": {"bar": "missed, with an error in a change of 13% (15% among films), against a bar of 10% and 69% for predicting no change", "least_change_taken_as_resolved": "17%"}}}, "atoms_in_the_cell": {"B": 8, "Mg": 5, "O": 65, "Si": 24}, "density_g_per_cm3": 2.322, "youngs_modulus_gpa": 62.715, "mean_coordination": 3.865, "mean_bond_length_angstrom": 1.639, "formation_energy_ev_per_atom": -2.876, "static_dielectric_constant": 4.775, "refractive_index": 1.502, "tauc_gap_ev": 7.026, "bulk_modulus_gpa": 40.389, "shear_modulus_gpa": 25.264, "electronic_dielectric_constant": 2.231, "hse06_gap_between_levels_at_gamma_ev": 6.182, "failures": [], "structure_from_the_learned_potential": {"cubic_cell_side_angstrom": 11.145, "positions_angstrom": {"B": [[4.941, 5.273, 6.412], [1.352, 4.067, 6.461], [1.406, 4.559, 2.072], [10.158, 2.695, 0.1], [3.84, 0.002, 2.306], [2.73, 7.146, 2.646], [3.404, 8.179, 9.193], [8.628, 0.105, 6.29]], "Mg": [[5.333, 1.184, 4.754], [10.895, 6.445, 6.268], [2.82, 4.771, 4.576], [0.239, 8.454, 4.235], [5.141, 6.74, 4.298]], "O": [[5.367, 9.046, 0.493], [4.47, 7.294, 9.113], [8.987, 5.92, 10.136], [10.268, 6.54, 1.246], [0.067, 10.475, 10.401], [0.386, 10.356, 4.423], [7.627, 10.802, 7.115], [3.237, 6.415, 3.615], [0.294, 1.459, 6.072], [10.26, 9.728, 1.632], [5.818, 8.937, 7.694], [9.349, 2.277, 7.59], [2.302, 0.845, 10.304], [0.318, 4.442, 2.873], [1.077, 7.885, 5.96], [7.959, 4.348, 8.387], [7.289, 2.011, 9.315], [7.79, 6.745, 1.199], [4.778, 2.917, 2.577], [7.529, 8.444, 5.834], [2.47, 3.803, 2.508], [6.973, 0.068, 11.035], [3.011, 1.165, 2.034], [5.692, 10.415, 5.479], [4.994, 8.543, 3.778], [1.099, 5.098, 5.652], [9.837, 10.698, 6.435], [1.485, 5.474, 1.056], [6.656, 2.607, 0.7], [7.517, 9.65, 1.761], [9.545, 6.331, 7.563], [1.289, 7.45, 2.697], [1.257, 10.321, 6.944], [0.056, 1.815, 0.166], [4.672, 4.449, 7.455], [7.067, 6.779, 8.628], [3.336, 9.236, 5.739], [4.758, 1.997, 6.33], [3.216, 10.014, 1.693], [3.143, 8.821, 10.361], [6.523, 4.742, 2.344], [8.882, 9.24, 3.8], [2.594, 8.366, 8.114], [4.744, 4.96, 5.114], [0.772, 8.147, 0.218], [5.276, 0.15, 1.868], [9.836, 7.213, 4.792], [5.348, 6.595, 6.626], [3.29, 2.606, 8.609], [0.492, 3.641, 7.438], [7.057, 2.286, 3.412], [0.311, 1.31, 8.72], [4.922, 1.327, 10.185], [3.965, 11.067, 3.826], [2.583, 3.44, 6.215], [3.366, 3.035, 0.172], [9.563, 3.01, 10.077], [9.672, 2.736, 3.834], [8.955, 5.061, 3.041], [8.894, 0.528, 2.71], [9.38, 8.429, 10.769], [3.372, 7.47, 1.484], [7.312, 6.874, 3.799], [8.226, 0.962, 5.261], [9.713, 3.312, 1.24]], "Si": [[0.219, 10.972, 5.862], [8.413, 7.9, 4.6], [9.971, 3.875, 2.726], [3.453, 1.96, 10.072], [6.462, 1.528, 10.601], [8.448, 5.897, 8.583], [4.406, 9.708, 4.634], [9.061, 6.934, 0.202], [10.972, 2.161, 7.454], [8.897, 10.086, 2.439], [5.693, 7.356, 8.06], [10.699, 9.248, 0.137], [8.522, 2.926, 8.836], [6.317, 3.134, 2.188], [2.052, 8.925, 6.694], [3.398, 2.664, 1.754], [0.695, 0.804, 10.18], [7.672, 5.867, 2.544], [6.68, 9.641, 6.546], [3.904, 3.016, 7.154], [8.523, 1.613, 3.825], [3.766, 8.864, 0.719], [6.237, 10.295, 1.024], [0.683, 6.906, 1.246]]}}, "structure_relaxed_by_dft": {"cubic_cell_side_angstrom": 11.118, "positions_angstrom": {"B": [[4.941, 5.247, 6.407], [1.34, 4.058, 6.455], [1.404, 4.544, 2.059], [10.106, 2.741, 0.091], [3.843, 11.109, 2.29], [2.744, 7.12, 2.632], [3.381, 8.148, 9.162], [8.642, 0.083, 6.294]], "Mg": [[5.35, 1.184, 4.723], [10.88, 6.467, 6.236], [2.814, 4.733, 4.56], [0.259, 8.441, 4.18], [5.119, 6.731, 4.315]], "O": [[5.357, 9.029, 0.437], [4.446, 7.256, 9.099], [8.952, 5.894, 10.122], [10.247, 6.512, 1.243], [0.002, 10.494, 10.459], [0.358, 10.342, 4.377], [7.63, 10.773, 7.122], [3.237, 6.38, 3.605], [0.285, 1.465, 6.041], [10.237, 9.604, 1.709], [5.774, 8.938, 7.705], [9.306, 2.263, 7.555], [2.272, 0.833, 10.288], [0.314, 4.448, 2.858], [1.084, 7.89, 5.911], [7.958, 4.374, 8.305], [7.215, 2.058, 9.26], [7.765, 6.733, 1.228], [4.765, 2.894, 2.58], [7.504, 8.389, 5.897], [2.46, 3.784, 2.514], [6.98, 0.075, 10.974], [3.004, 1.146, 2.019], [5.717, 10.376, 5.452], [5.001, 8.517, 3.713], [1.084, 5.086, 5.638], [9.851, 10.647, 6.455], [1.49, 5.45, 1.034], [6.64, 2.596, 0.695], [7.518, 9.61, 1.709], [9.548, 6.391, 7.562], [1.299, 7.427, 2.676], [1.329, 10.332, 6.876], [0.057, 1.886, 0.158], [4.678, 4.416, 7.45], [7.056, 6.79, 8.622], [3.381, 9.171, 5.705], [4.75, 1.971, 6.305], [3.216, 9.968, 1.689], [3.111, 8.796, 10.326], [6.516, 4.712, 2.356], [8.731, 9.277, 3.855], [2.587, 8.332, 8.072], [4.74, 4.939, 5.105], [0.768, 8.125, 0.203], [5.281, 0.144, 1.841], [9.815, 7.236, 4.755], [5.338, 6.577, 6.623], [3.272, 2.581, 8.587], [0.488, 3.624, 7.441], [7.038, 2.247, 3.412], [0.278, 1.278, 8.697], [4.889, 1.299, 10.181], [3.987, 11.041, 3.809], [2.579, 3.437, 6.205], [3.34, 3.031, 0.173], [9.491, 3.023, 10.042], [9.653, 2.73, 3.82], [8.938, 5.071, 3.077], [8.883, 0.524, 2.676], [9.341, 8.408, 10.756], [3.383, 7.433, 1.464], [7.274, 6.855, 3.832], [8.255, 0.931, 5.25], [9.655, 3.355, 1.232]], "Si": [[0.237, 10.95, 5.826], [8.367, 7.893, 4.626], [9.941, 3.884, 2.726], [3.427, 1.944, 10.053], [6.436, 1.531, 10.56], [8.44, 5.916, 8.559], [4.435, 9.675, 4.601], [9.025, 6.911, 0.217], [10.933, 2.146, 7.434], [8.86, 10.045, 2.458], [5.674, 7.348, 8.056], [10.658, 9.217, 0.173], [8.474, 2.941, 8.785], [6.304, 3.108, 2.188], [2.081, 8.907, 6.649], [3.384, 2.65, 1.754], [0.664, 0.824, 10.176], [7.643, 5.854, 2.575], [6.667, 9.621, 6.564], [3.896, 2.989, 7.138], [8.52, 1.591, 3.816], [3.762, 8.829, 0.699], [6.239, 10.266, 0.984], [0.69, 6.881, 1.229]]}}, "run_times": ["melt and quench on the learned potential PET-MAD-S 1.6 (with VASP's single points, to correct its pressure), 6 runs (99 to 102 atoms): 3,308 to 6,121 s each on 4 vCPUs (AMD EPYC, Intel Xeon).", "r²SCAN+rVV10 relaxation in VASP, 6 runs (99 to 102 atoms): 188 to 1,030 s each on 16 vCPUs (AMD EPYC, Intel Xeon).", "r²SCAN response to a field in VASP, 4 runs (102 atoms): 764 to 1,784 s each on 16 vCPUs (AMD EPYC, Intel Xeon).", "r²SCAN response to a field in VASP (again, by damped steps, as the Born charges had missed their sum rule), 4 runs (102 atoms): 1,750 to 2,620 s each on 16 vCPUs (AMD EPYC, Intel Xeon).", "r²SCAN+rVV10 force constants in VASP, 4 runs (102 atoms): 418 to 1,044 s each on 16 vCPUs (AMD EPYC, Intel Xeon).", "r²SCAN+rVV10 elastic constants in VASP, 6 runs (99 to 102 atoms): 575 to 1,376 s each on 16 vCPUs (AMD EPYC, Intel Xeon).", "HSE06 levels in VASP, 4 runs (102 atoms): 108 to 202 s each on 16 vCPUs (AMD EPYC, Intel Xeon).", "r²SCAN optical spectrum in VASP, 4 runs (102 atoms): 400 to 814 s each on 16 vCPUs (AMD EPYC, Intel Xeon)."]}